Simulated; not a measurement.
{"material": "PbZr₀.₅Sn₀.₅O₃/LaScO₃ on PbZr₀.₅Sn₀.₅O₃(001)", "family": "junctions of perovskite oxides", "design": {"substrate": "PbZr0.5Sn0.5O3", "face": "001", "first": "PbZr0.5Sn0.5O3", "second": "LaScO3"}, "junction": "PbZr₀.₅Sn₀.₅O₃/LaScO₃ on PbZr₀.₅Sn₀.₅O₃(001)", "structure": "perovskite", "substrate": "PbZr₀.₅Sn₀.₅O₃", "face": "(001)", "method": {"program": "dft", "version": "0.2.0 for most permittivities and relaxations of superlattices", "settings": "PAW at 520 eV. Each layer is relaxed in r²SCAN as a strained bulk crystal. Its band edges are those of a dielectric-dependent hybrid, which is PBE0 with its share of exact exchange set once to the inverse of the layer's electronic permittivity in r²SCAN. r²SCAN adds the shifts from a finer k-mesh and from spin–orbit coupling. The potentials at the atoms of an r²SCAN superlattice line up the two layers, whose middles are held while the interfaces relax, and the barriers are the mean of its two interfaces'."}, "check_against_measurements": {"summary": "The barrier for holes was compared with five measured junctions (Schafranek et al., 2011; Treske et al., 2015; Baniecki et al., 2017; Kim et al., 2019; Hoffmann et al., 2026), which are too few for a verdict. Two of the five are photoemission values that their authors think 0.3 and 0.4 eV too small, and two more junctions were left out since laboratories disagree. Its mean error was 0.58 eV in a value, more than the measured values' mean size of 0.34 eV, and 0.43 eV in a change between two junctions, which beats predicting no change (0.73 eV) only through one of the five. Two barriers calculated as 1.1 eV were measured as 0.16 and 0.30 eV, and one calculated as −0.54 eV as 0.15 eV. HSE06, which hadn't been chosen beforehand, did better on the same five, with 0.37 eV in a value and 0.16 eV in a change. The barrier for electrons did worse than predicting no change, with a mean error of 1.2 eV on six junctions, whose values were derived from valence offsets and gaps, or from tunnelling fits that their authors call underestimates (Kim et al., 2017 and 2019; Cho et al., 2021). Alloys and the gaps are unchecked.", "properties": {"barrier for holes": {"bar": "missed, with too few cases, an error in a change of 0.43 eV, against a bar of 0.35 and 0.73 for predicting no change, and an error in a value of 0.58 eV, against a bar of 0.17", "least_change_taken_as_resolved": "0.75 eV"}}, "failed": {"barrier for electrons": "an error in a change of 0.83 eV, against a bar of 0.13 and 0.27 for predicting no change"}}, "warnings": "An alloy is one small ordered cell, the interfaces are undoped, and the atoms don't vibrate. Whether a layer could be grown, or would relax its strain, separate or take another structure, is untested. Each bulk layer keeps a centre of inversion, so a ferroelectric is calculated unpolarised. The superlattice's free planes can polarise. In five junctions with a titanate, barring their moves in the plane changed the r²SCAN line-up by up to 0.05 eV. Relaxed in the DFT code's r²SCAN, eleven alloys' lattice constants lay from 0.1% below to 0.8% above the interpolated ones, so an alloy's strains can be out by that much. Two B cations in equal amounts are in rock-salt order, whose gap may be far from a random alloy's. The layers share an AO plane at one interface and a BO₂ plane at the other, and the barriers are the mean of the two. Those planes leave no charge even where the cations' valences differ, so any electron gas is left out.", "definitions": "The barrier for electrons is the second layer's conduction edge less the first's, and that for holes is the first's valence edge less the second's. Of the four methods, the last is the result, and the only one that the check against measurements speaks of. The substrate only sets the lattice in the plane. Strain is positive under tension, against a lattice that in an alloy is interpolated linearly between calculated ones.", "barriers_from_the_first_layer_into_the_second_eV": {"r²SCAN": {"electrons": 0.928, "holes": 0.352}, "HSE06": {"electrons": 1.432, "holes": 0.552}, "dielectric-dependent hybrid": {"electrons": 1.509, "holes": 0.727}, "that hybrid with spin–orbit coupling": {"electrons": 1.832, "holes": 0.694}}, "calculated_alignment": "straddling (type I)", "layers": [{"material": "PbZr₀.₅Sn₀.₅O₃", "is_an_ordered_model_of_an_alloy": true, "strains_along_the_cell_vectors_in_the_plane_percent": [0.0, 0.0], "principal_strains_in_the_plane_percent": [-0.0, -0.0], "strain_along_the_growth_percent": -0.17, "mean_bonds_A": {"Zr–O": 2.097, "Sn–O": 2.067}, "mean_B_O_B_angles_degrees": {"in the plane": 160.1, "across the plane": 159.6}, "electronic_permittivity_r2scan": 5.7, "share_of_exact_exchange": 0.175, "orbitals_of_the_edges_r2scan": {"valence": {"O 2p": 0.75, "Pb 6s": 0.238}, "conduction": {"O 2s": 0.194, "O 2p": 0.074, "Zr 5s": 0.01, "Zr 4d": 0.087, "Sn 5s": 0.035, "Pb 6p": 0.594}}, "gap_eV": {"r²SCAN": 3.114, "HSE06": 3.741, "dielectric-dependent hybrid": 3.885, "that hybrid with spin–orbit coupling": 3.577}, "structure_before_relaxing_A": {"symbols": ["O", "O", "O", "O", "O", "O", "O", "O", "O", "O", "O", "O", "Zr", "Sn", "Sn", "Zr", "Pb", "Pb", "Pb", "Pb"], "cell": [[5.802, 0.0, 0.0], [0.0, 5.802, 0.0], [0.0, 0.0, 8.206]], "positions": [[1.30545, 1.59555, -0.205132], [4.20645, 1.30545, 0.205132], [1.59555, 4.49655, -0.205132], [4.49655, 4.20645, 0.205132], [0.290126, 0.0, 2.0515], [2.610874, 2.901, 2.0515], [1.30545, 1.59555, 4.308132], [4.20645, 1.30545, 3.897868], [1.59555, 4.49655, 4.308132], [4.49655, 4.20645, 3.897868], [-0.290126, 0.0, 6.1545], [3.191126, 2.901, 6.1545], [0.0, 0.0, 0.0], [2.901, 2.901, 0.0], [0.0, 0.0, 4.103], [2.901, 2.901, 4.103], [2.901, 0.0, 2.0515], [0.0, 2.901, 2.0515], [2.901, 0.0, 6.1545], [0.0, 2.901, 6.1545]]}, "structure_after_relaxing_A": {"symbols": ["O", "O", "O", "O", "O", "O", "O", "O", "O", "O", "O", "O", "Zr", "Sn", "Sn", "Zr", "Pb", "Pb", "Pb", "Pb"], "cell": [[5.802, 0.0, 0.0], [0.0, 5.802, 0.0], [-0.004468, 0.0, 8.191875]], "positions": [[1.302082, 1.615004, 7.903666], [4.178303, 1.301706, 0.278101], [1.61923, 4.500294, 7.913774], [4.49545, 4.186996, 0.288209], [0.366631, 0.032948, 2.062753], [2.532135, 2.933948, 2.033185], [1.275069, 1.599294, 4.374038], [4.205316, 1.285996, 3.807728], [1.592216, 4.516004, 4.384146], [4.522463, 4.202706, 3.817837], [5.430901, -0.032948, 6.129122], [3.265397, 2.868052, 6.15869], [-0.0, -0.0, -0.0], [2.901, 2.901, 0.0], [-0.002234, -0.0, 4.095937], [2.898766, 2.901, 4.095937], [2.942516, -0.064758, 2.041636], [-0.04375, 2.836242, 2.054301], [2.855016, 0.064758, 6.150238], [0.039283, 2.965758, 6.137574]]}}, {"material": "LaScO₃", "is_an_ordered_model_of_an_alloy": false, "strains_along_the_cell_vectors_in_the_plane_percent": [1.2, 1.2], "principal_strains_in_the_plane_percent": [1.2, 1.2], "strain_along_the_growth_percent": -1.06, "mean_bonds_A": {"Sc–O": 2.116}, "mean_B_O_B_angles_degrees": {"in the plane": 149.6, "across the plane": 146.0}, "electronic_permittivity_r2scan": 4.63, "share_of_exact_exchange": 0.216, "orbitals_of_the_edges_r2scan": {"valence": {"O 2p": 0.976, "La 5p": 0.006, "La 5d": 0.01}, "conduction": {"O 2p": 0.02, "Sc 3d": 0.629, "La 5d": 0.095, "La 4f": 0.255}}, "gap_eV": {"r²SCAN": 4.394, "HSE06": 5.724, "dielectric-dependent hybrid": 6.121, "that hybrid with spin–orbit coupling": 6.103}, "structure_before_relaxing_A": {"symbols": ["O", "O", "O", "O", "O", "O", "O", "O", "O", "O", "O", "O", "Sc", "Sc", "Sc", "Sc", "La", "La", "La", "La"], "cell": [[5.802, 0.0, 0.0], [0.0, 5.802, 0.0], [0.0, 0.0, 8.049014]], "positions": [[1.30545, 1.59555, -0.201242], [4.20645, 1.30545, 0.201242], [1.59555, 4.49655, -0.201242], [4.49655, 4.20645, 0.201242], [0.290075, 0.0, 2.012254], [2.610925, 2.901, 2.012254], [1.30545, 1.59555, 4.22575], [4.20645, 1.30545, 3.823265], [1.59555, 4.49655, 4.22575], [4.49655, 4.20645, 3.823265], [-0.290075, 0.0, 6.036761], [3.191075, 2.901, 6.036761], [0.0, 0.0, 0.0], [2.901, 2.901, 0.0], [0.0, 0.0, 4.024507], [2.901, 2.901, 4.024507], [2.901, 0.0, 2.012254], [0.0, 2.901, 2.012254], [2.901, 0.0, 6.036761], [0.0, 2.901, 6.036761]]}, "structure_after_relaxing_A": {"symbols": ["O", "O", "O", "O", "O", "O", "O", "O", "O", "O", "O", "O", "Sc", "Sc", "Sc", "Sc", "La", "La", "La", "La"], "cell": [[5.802, 0.0, 0.0], [0.0, 5.802, 0.0], [0.0, 0.0, 8.021405]], "positions": [[1.196469, 1.713968, 7.602111], [4.097469, 1.187032, 0.419294], [1.704531, 4.614968, 7.602111], [4.605531, 4.088032, 0.419294], [0.582404, 0.192586, 2.005351], [2.318596, 3.093586, 2.005351], [1.196469, 1.713968, 4.429997], [4.097469, 1.187032, 3.591408], [1.704531, 4.614968, 4.429997], [4.605531, 4.088032, 3.591408], [5.219596, -0.192586, 6.016054], [3.483404, 2.708414, 6.016054], [0.0, -0.0, 0.0], [2.901, 2.901, 0.0], [-0.0, -0.0, 4.010703], [2.901, 2.901, 4.010703], [2.950821, -0.240457, 2.005351], [-0.049821, 2.660543, 2.005351], [2.851179, 0.240457, 6.016054], [0.049821, 3.141457, 6.016054]]}}], "superlattice": {"thicknesses_A": {"LaScO₃": 22.1, "PbZr₀.₅Sn₀.₅O₃": 26.6}, "atoms_held": [1, 3, 6, 8, 11, 14, 17, 20, 23, 26, 29, 31, 34, 36, 39, 42, 45, 48, 51, 53, 56, 59, 63, 66, 70, 73, 76, 79, 82, 85, 89, 92, 95, 98, 102, 105, 108, 111, 115, 118], "structure_before_relaxing_A": {"symbols": ["O", "O", "O", "O", "O", "O", "O", "O", "O", "O", "O", "O", "O", "O", "O", "O", "O", "O", "O", "O", "O", "O", "O", "O", "O", "O", "O", "O", "O", "O", "O", "O", "O", "Sc", "Sc", "Sc", "Sc", "Sc", "Sc", "Sc", "Sc", "Sc", "Sc", "Sc", "La", "La", "La", "La", "La", "La", "La", "La", "La", "La", "La", "O", "O", "O", "O", "O", "O", "O", "O", "O", "O", "O", "O", "O", "O", "O", "O", "O", "O", "O", "O", "O", "O", "O", "O", "O", "O", "O", "O", "O", "O", "O", "O", "O", "O", "O", "O", "O", "O", "O", "Zr", "Zr", "Zr", "Sn", "Sn", "Sn", "Sn", "Sn", "Sn", "Sn", "Zr", "Zr", "Zr", "Pb", "Pb", "Pb", "Pb", "Pb", "Pb", "Pb", "Pb", "Pb", "Pb", "Pb", "Pb", "Pb"], "cell": [[5.802, 0.0, 0.0], [0.0, 5.802, 0.0], [-0.014521, 0.0, 48.682458]], "positions": [[1.181948, 1.713968, 48.263163], [1.196469, 1.713968, 7.602111], [1.196469, 1.713968, 15.623516], [4.097469, 1.187032, 8.440699], [4.097469, 1.187032, 16.462104], [1.69001, 4.614968, 48.263163], [1.704531, 4.614968, 7.602111], [1.704531, 4.614968, 15.623516], [4.605531, 4.088032, 8.440699], [4.605531, 4.088032, 16.462104], [0.582404, 0.192586, 2.005351], [0.582404, 0.192586, 10.026756], [0.582404, 0.192586, 18.048161], [2.318596, 3.093586, 2.005351], [2.318596, 3.093586, 10.026756], [2.318596, 3.093586, 18.048161], [1.196469, 1.713968, 4.429997], [1.196469, 1.713968, 12.451402], [1.196469, 1.713968, 20.472807], [4.097469, 1.187032, 3.591408], [4.097469, 1.187032, 11.612813], [4.097469, 1.187032, 19.634218], [1.704531, 4.614968, 4.429997], [1.704531, 4.614968, 12.451402], [1.704531, 4.614968, 20.472807], [4.605531, 4.088032, 3.591408], [4.605531, 4.088032, 11.612813], [4.605531, 4.088032, 19.634218], [5.219596, 5.609414, 6.016054], [5.219596, 5.609414, 14.037459], [3.483404, 2.708414, 6.016054], [3.483404, 2.708414, 14.037459], [3.483404, 2.708414, 22.058864], [0.0, 0.0, -0.0], [0.0, 0.0, 8.021405], [0.0, 0.0, 16.04281], [2.901, 2.901, 8.021405], [2.901, 2.901, 16.04281], [0.0, 0.0, 4.010703], [0.0, 0.0, 12.032108], [0.0, 0.0, 20.053513], [2.901, 2.901, 4.010703], [2.901, 2.901, 12.032108], [2.901, 2.901, 20.053513], [2.950821, 5.561543, 2.005351], [2.950821, 5.561543, 10.026756], [2.950821, 5.561543, 18.048161], [5.752179, 2.660543, 2.005351], [5.752179, 2.660543, 10.026756], [5.752179, 2.660543, 18.048161], [2.851179, 0.240457, 6.016054], [2.851179, 0.240457, 14.037459], [0.049821, 3.141457, 6.016054], [0.049821, 3.141457, 14.037459], [0.049821, 3.141457, 22.058864], [1.305433, 1.615004, 23.818624], [1.300965, 1.615004, 32.010499], [1.296497, 1.615004, 40.202374], [4.177186, 1.301706, 24.384934], [4.172718, 1.301706, 32.576809], [4.16825, 1.301706, 40.768684], [4.178303, 1.301706, 0.278101], [1.622581, 4.500294, 23.828732], [1.618113, 4.500294, 32.020607], [1.613645, 4.500294, 40.212482], [4.494333, 4.186996, 24.395042], [4.489865, 4.186996, 32.586917], [4.485397, 4.186996, 40.778792], [4.49545, 4.186996, 0.288209], [0.365514, 0.032948, 26.169586], [0.361046, 0.032948, 34.361461], [0.356578, 0.032948, 42.553336], [2.531018, 2.933948, 26.140018], [2.52655, 2.933948, 34.331893], [2.522082, 2.933948, 42.523768], [1.273952, 1.599294, 28.480871], [1.269484, 1.599294, 36.672746], [1.265016, 1.599294, 44.864621], [4.204199, 1.285996, 27.914561], [4.199731, 1.285996, 36.106436], [4.195263, 1.285996, 44.298311], [1.591099, 4.516004, 28.490979], [1.586631, 4.516004, 36.682854], [1.582163, 4.516004, 44.874729], [4.521346, 4.202706, 27.92467], [4.516878, 4.202706, 36.116545], [4.51241, 4.202706, 44.30842], [5.434252, 5.769052, 22.04408], [5.429784, 5.769052, 30.235955], [5.425316, 5.769052, 38.42783], [5.420848, 5.769052, 46.619705], [3.26428, 2.868052, 30.265523], [3.259812, 2.868052, 38.457398], [3.255344, 2.868052, 46.649273], [-0.001117, 0.0, 24.106833], [-0.005585, 0.0, 32.298708], [-0.010053, 0.0, 40.490583], [2.899883, 2.901, 24.106833], [2.895415, 2.901, 32.298708], [2.890947, 2.901, 40.490583], [2.901, 2.901, 0.0], [-0.003351, 0.0, 28.20277], [-0.007819, 0.0, 36.394645], [-0.012287, 0.0, 44.58652], [2.897649, 2.901, 28.20277], [2.893181, 2.901, 36.394645], [2.888713, 2.901, 44.58652], [2.941399, 5.737242, 26.148469], [2.936931, 5.737242, 34.340344], [2.932463, 5.737242, 42.532219], [5.757133, 2.836242, 26.161134], [5.752665, 2.836242, 34.353009], [5.748197, 2.836242, 42.544884], [2.858367, 0.064758, 22.065196], [2.853899, 0.064758, 30.257071], [2.849431, 0.064758, 38.448946], [2.844963, 0.064758, 46.640821], [0.038166, 2.965758, 30.244407], [0.033698, 2.965758, 38.436282], [0.02923, 2.965758, 46.628157]]}, "structure_after_relaxing_A": {"symbols": ["O", "O", "O", "O", "O", "O", "O", "O", "O", "O", "O", "O", "O", "O", "O", "O", "O", "O", "O", "O", "O", "O", "O", "O", "O", "O", "O", "O", "O", "O", "O", "O", "O", "Sc", "Sc", "Sc", "Sc", "Sc", "Sc", "Sc", "Sc", "Sc", "Sc", "Sc", "La", "La", "La", "La", "La", "La", "La", "La", "La", "La", "La", "O", "O", "O", "O", "O", "O", "O", "O", "O", "O", "O", "O", "O", "O", "O", "O", "O", "O", "O", "O", "O", "O", "O", "O", "O", "O", "O", "O", "O", "O", "O", "O", "O", "O", "O", "O", "O", "O", "O", "Zr", "Zr", "Zr", "Sn", "Sn", "Sn", "Sn", "Sn", "Sn", "Sn", "Zr", "Zr", "Zr", "Pb", "Pb", "Pb", "Pb", "Pb", "Pb", "Pb", "Pb", "Pb", "Pb", "Pb", "Pb", "Pb"], "cell": [[5.802, 0.0, 0.0], [0.0, 5.802, 0.0], [-0.014521, 0.0, 48.682458]], "positions": [[1.201005, 1.732239, 48.486537], [1.196469, 1.713968, 7.602111], [1.19232, 1.716697, 15.617668], [4.097469, 1.187032, 8.440699], [4.087692, 1.178946, 16.452009], [1.717739, 4.617241, 48.5008], [1.704531, 4.614968, 7.602111], [1.703892, 4.615882, 15.625968], [4.605531, 4.088032, 8.440699], [4.601837, 4.090785, 16.463892], [0.522222, 0.174731, 2.01568], [0.582404, 0.192586, 10.026756], [0.573255, 0.192632, 18.037263], [2.368184, 3.046841, 2.018378], [2.318596, 3.093586, 10.026756], [2.337096, 3.082675, 18.041105], [1.1869, 1.724862, 4.41583], [1.196469, 1.713968, 12.451402], [1.098719, 1.791266, 20.377883], [4.086708, 1.181846, 3.616953], [4.097469, 1.187032, 11.612813], [4.095891, 1.2035, 19.620638], [1.719705, 4.627333, 4.403742], [1.704531, 4.614968, 12.451402], [1.65716, 4.580572, 20.371495], [4.617067, 4.073724, 3.626228], [4.605531, 4.088032, 11.612813], [4.594107, 4.091371, 19.67826], [5.221532, 5.607758, 6.022241], [5.219596, 5.609414, 14.037459], [3.480378, 2.706742, 6.022786], [3.483404, 2.708414, 14.037459], [3.412511, 2.919806, 22.09404], [0.012842, -0.051892, -0.021514], [0.0, 0.0, 8.021405], [-0.006111, 0.004464, 16.039668], [2.901, 2.901, 8.021405], [2.903357, 2.89546, 16.040823], [-0.014538, -0.003484, 4.015742], [-0.0, 0.0, 12.032108], [-0.001153, 0.015096, 20.031044], [2.9146, 2.906236, 4.03239], [2.901, 2.901, 12.032108], [2.875184, 2.860024, 20.048138], [2.911217, 5.597916, 2.011934], [2.950821, 5.561543, 10.026756], [2.942254, 5.545194, 18.045061], [5.751243, 2.654279, 2.017438], [5.752179, 2.660543, 10.026756], [5.757387, 2.67249, 18.058615], [2.851826, 0.240093, 6.018917], [2.851179, 0.240457, 14.037459], [0.047905, 3.14047, 6.01873], [0.049821, 3.141457, 14.037459], [0.026955, 3.142333, 21.991939], [1.26778, 1.663811, 23.728717], [1.300965, 1.615004, 32.010499], [1.303339, 1.625146, 40.203914], [4.184846, 1.320947, 24.386049], [4.172718, 1.301706, 32.576809], [4.213352, 1.352685, 40.771246], [4.16508, 1.321054, 0.452709], [1.543219, 4.440026, 23.742237], [1.618113, 4.500294, 32.020607], [1.617117, 4.511297, 40.212073], [4.514747, 4.17389, 24.389468], [4.489865, 4.186996, 32.586917], [4.459916, 4.225096, 40.770543], [4.488873, 4.185065, 0.467266], [0.330804, -0.108985, 26.17564], [0.361046, 0.032948, 34.361461], [0.36099, 0.0929, 42.548618], [2.569054, 2.789325, 26.12634], [2.52655, 2.933948, 34.331893], [2.527172, 3.022144, 42.518701], [1.347265, 1.52862, 28.504189], [1.269484, 1.599294, 36.672746], [1.298116, 1.596544, 44.815892], [4.22282, 1.304298, 27.928239], [4.199731, 1.285996, 36.106436], [4.28672, 1.391586, 44.289013], [1.51841, 4.445231, 28.500699], [1.586631, 4.516004, 36.682854], [1.583503, 4.528284, 44.834513], [4.483704, 4.236716, 27.948466], [4.516878, 4.202706, 36.116545], [4.425234, 4.304562, 44.29319], [5.394363, 5.625705, 22.093105], [5.423446, 5.754845, 30.241997], [5.425316, 5.769052, 38.42783], [5.484028, 5.985589, 46.616381], [3.267744, 2.805791, 30.265969], [3.259812, 2.868052, 38.457398], [3.20078, 3.035589, 46.667408], [0.001851, 0.069881, 24.106366], [-0.005585, 0.0, 32.298708], [-0.016551, -0.002536, 40.490494], [2.899178, 2.925375, 24.083584], [2.895415, 2.901, 32.298708], [2.893788, 2.900331, 40.485757], [2.892554, 2.887586, 0.004789], [-0.000131, 0.023438, 28.214687], [-0.007819, 0.0, 36.394645], [-0.012375, -0.01876, 44.582718], [2.883545, 2.945035, 28.206314], [2.893181, 2.901, 36.394645], [2.903494, 2.870239, 44.569739], [2.983243, 5.990862, 26.178448], [2.936931, 5.737242, 34.340344], [2.913741, 5.611682, 42.542185], [5.734557, 3.09372, 26.155181], [5.752665, 2.836242, 34.353009], [5.744412, 2.738315, 42.534966], [2.856945, 0.039963, 21.964538], [2.86398, 0.163409, 30.259487], [2.849431, 0.064758, 38.448946], [2.821085, -0.198985, 46.62087], [0.044733, 3.010451, 30.254033], [0.033698, 2.965758, 38.436282], [0.041277, 2.636019, 46.623468]]}}, "run_times": ["r²SCAN relaxation of a strained layer in the DFT code, 4 runs (20 atoms): 46 to 70 s each on 16 vCPUs (AMD EPYC, Intel Xeon).", "r²SCAN bands and permittivity of a strained layer in the DFT code, 2 runs (20 atoms): 89 to 294 s each on 16 vCPUs (AMD EPYC, Intel Xeon).", "r²SCAN, HSE06, dielectric-dependent hybrid and spin–orbit levels of a strained layer in the DFT code, 2 runs (20 atoms): 155 to 348 s each on 16 vCPUs (AMD EPYC, Intel Xeon).", "r²SCAN relaxation of the superlattice (120 atoms): 290 s on 16 vCPUs (AMD EPYC)."]}